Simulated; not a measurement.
{"formula": "C13H16ClCuN3O3", "space_group": "P-1", "property": "band gap", "method": {"name": "HSE06, without phonons or spin–orbit coupling", "program": "dft", "known_error": "In our tests on nine magnetic oxides of copper, HSE06's gap was always wider than the measured one, by 1.4 eV on average."}, "notes": ["Excitations within a partly filled d shell can absorb light far below this gap.", "Coordinates of k are in the reciprocal axes of the conventional cell.", "The remaining notes are on the crystal's structure and ground state.", "r²SCAN binds monovalent Cu in oxides too weakly against divalent Cu and the metal, by about 0.1 eV for each Cu atom in our test against measurement. So it makes Cu₂O unstable against CuO and Cu, though the real one is stable. r²SCAN binds monovalent Cu in halides too weakly against divalent Cu and the metal, by 0.3 to 0.5 eV for each Cu atom in our tests against measurement. So it makes the real CuCl, CuBr and CuI unstable, and halides with less Cu too stable.", "r²SCAN+rVV10 can choose the wrong magnetic order, or give one to a crystal that really has none."], "caution": "The crystal's structure or ground state is in some doubt; see the notes after the results.", "values": {"band_gap_eV": 3.12, "gap_type": "direct", "valence_top_at": "zone-boundary point k = (0.5, 0.5, −0.5)", "conduction_bottom_at": "zone-boundary point k = (0.5, 0.5, −0.5)", "least_direct_gap_eV": 3.12, "sizes_of_the_largest_moments_within_atomic_spheres_μB": {"Cu": 0.73}}, "structure": {"cell": {"a": 7.109, "b": 8.771, "c": 11.415, "alpha": 101.65, "beta": 99.15, "gamma": 94.7}, "sites": [["N", "2i", 0.1856, 0.1558, 0.4913], ["N", "2i", 0.1955, 0.8543, 0.3349], ["N", "2i", 0.3073, 0.9319, 0.5473], ["H", "2i", 0.0839, 0.3568, 0.4538], ["H", "2i", 0.103, 0.7721, 0.1505], ["H", "2i", 0.144, 0.6036, 0.9301], ["H", "2i", 0.1613, 0.1794, 0.9594], ["H", "2i", 0.164, 0.5092, 0.6684], ["H", "2i", 0.1949, 0.5047, 0.1464], ["H", "2i", 0.2005, 0.9017, 0.0245], ["H", "2i", 0.2871, 0.2494, 0.0837], ["H", "2i", 0.3146, 0.3725, 0.8287], ["H", "2i", 0.3368, 0.633, 0.8522], ["H", "2i", 0.3393, 0.4406, 0.3424], ["H", "2i", 0.381, 0.6656, 1.0115], ["H", "2i", 0.3797, 0.9157, 0.9374], ["H", "2i", 0.3806, 0.8945, 0.6196], ["H", "2i", 0.3834, 0.0992, 0.7646], ["H", "2i", 0.3877, 0.6507, 0.534], ["Cu", "2i", 0.122, 0.0608, 0.3181], ["C", "2i", 0.1037, 0.8751, 0.8379], ["C", "2i", 0.1513, 0.3062, 0.5265], ["C", "2i", 0.1686, 0.74, 0.2327], ["C", "2i", 0.1966, 0.3894, 0.645], ["C", "2i", 0.2187, 0.5916, 0.2311], ["C", "2i", 0.2452, 0.8468, 0.9402], ["C", "2i", 0.268, 0.0839, 0.5762], ["C", "2i", 0.2774, 0.6766, 0.9331], ["C", "2i", 0.274, 0.8213, 0.4404], ["C", "2i", 0.2806, 0.3141, 0.7334], ["C", "2i", 0.2991, 0.557, 0.3411], ["C", "2i", 0.3171, 0.1616, 0.6992], ["C", "2i", 0.3262, 0.6713, 0.4462], ["O", "2i", 0.0347, 0.0066, 0.8489], ["O", "2i", 0.0492, 0.7784, 0.7372], ["O", "2i", 0.2218, 0.2788, 0.0114], ["Cl", "2i", 0.412, 0.1636, 0.2475]], "relaxed_in": "r²SCAN+rVV10", "starting_structure": "a measured one from the Crystallography Open Database"}, "ground_state": {"method": "r²SCAN+rVV10", "program": "dft", "energy_above_hull_meV_per_atom": 172, "band_gap_eV": 1.55, "magnetic_order": "antiferromagnetic", "kind_of_order_is_decided_in_this_method": false}, "notes_on_the_results": {"notes": ["The conduction bands are as low at the zone-boundary point k = (0, 0, 0.5), to within 0.01 eV.", "The remaining notes are on the crystal's structure and ground state.", "Its volume ends 8% smaller than in the measured structure from which it began. The calculation leaves out thermal and zero-point expansion.", "The magnetic order is undecided, since the lowest states are too close to rank with confidence.", "The gap depends on the order: in r²SCAN+rVV10 and on the same k-points, another state, with a net moment of 1.0 μB per formula unit, has a gap that is 0.08 eV narrower."]}, "run_times": {"this_property": ["HSE06 single point with band energies (74 atoms, 12 k-points, bands at 6 k-points, spin-polarised): 2.0 min on 32 vCPUs (Intel Xeon)."]}}